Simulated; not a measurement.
{"formula": "CaAg2SnS4", "space_group": "I-42m", "property": "large polarons", "method": {"name": "r²SCAN+rVV10, by Fröhlich's model and Feynman's solution of it, from the band masses, the Born charges and the vibrations at Γ, with the response to a field in r²SCAN", "program": "dft", "known_error": "In our tests on six simple semiconductors and halides, the electrons' coupling lay within 20% of the value that follows from measurements in five (listed by Devreese, arXiv:cond-mat/0004497) and was half of it in CuCl (whose measured phonon we took from memory), and holes, edges of d or f bands and compounds of Pb, Bi or Po weren't tested."}, "notes": ["Spin–orbit coupling is left out. Where an edge is made of the levels of Sn, other than s levels, it can change that carrier's mass severalfold, and the other values change with the mass.", "Masses are in electron masses, at the polar phonons' energy from each band edge, and α is the Fröhlich coupling. The model leaves out short-range forces, which can trap a carrier whatever its α.", "Here k is in the reciprocal vectors of the cell that is given.", "The remaining notes are on the crystal's structure and ground state.", "r²SCAN+rVV10 puts Cu's and Ag's filled d levels too high, so such a compound's gap is typically 0.6 to 1.1 eV too narrow, and can close."], "caution": "Some of these results are doubtful; see the notes after them.", "structure": {"cell": {"a": 6.18, "c": 10.523}, "sites": [["Ag", "4d", 0, 0.5, 0.25], ["Ca", "2a", 0, 0, 0], ["Sn", "2b", 0, 0, 0.5], ["S", "8i", 0.2267, 0.2267, 0.3711]], "relaxed_in": "r²SCAN+rVV10", "starting_structure": "a calculated one, made by putting other elements into a structure from the Materials Project or the Crystallography Open Database and relaxing it with the learned potential PET-OMat"}, "values": {"electron_frohlich_coupling": 0.597, "electron_polaron_binding_meV": 21, "electron_polaron_mass_m_e": 0.29, "hole_frohlich_coupling": 1.08, "hole_polaron_binding_meV": 38, "hole_polaron_mass_m_e": 0.98, "mean_longitudinal_polar_phonon_meV": 35}, "ground_state": {"method": "r²SCAN+rVV10", "program": "dft", "energy_above_hull_meV_per_atom": 80, "magnetic_order": "none"}, "notes_on_the_results": {"notes": ["ε∞ is 5.69 and ε₀ is 8.56, and 1/ε∞ − 1/ε₀, as a mean over directions, is 0.0588. The longitudinal polar modes that screen most lie between 30 and 47 meV.", "Electrons, at Γ: the conductivity mass is 0.26, and α uses ⟨√m⟩² = 0.26. Summed over the polar modes, α is 0.60, and with a mean phonon of 35 meV the length √(ħ/2mω) is 20.5 Å. The polaron is bound by 21.2 meV, and its mass is 0.29.", "Holes, at the zone-boundary point k = (0.5, 0.5, 0): the conductivity mass is 0.80, and α uses ⟨√m⟩² = 0.84. Summed over the polar modes, α is 1.08, and with a mean phonon of 35 meV the length √(ħ/2mω) is 11.3 Å. The polaron is bound by 38.5 meV, and its mass is 0.98. Another valley at Γ, 0.05 eV further from the gap, is left out.", "With so narrow a calculated gap, ε∞ and a light band's mass can be far off, and the polarons' values with them."]}, "run_times": {"this_property": ["r²SCAN+rVV10 finite-difference Γ-point phonons with their ground state (8 atoms, 5×5×5 k-mesh): 70 s on 16 vCPUs (Intel Xeon).", "r²SCAN DFPT permittivity and Born charges with their ground state (8 atoms, 5×5×5 k-mesh, further k-points of its own for the field's response): 24 s on 16 vCPUs (Intel Xeon).", "r²SCAN+rVV10 single point with band energies, 4 runs (8 atoms, 75 k-points): from 5 s (bands at 3 k-points) to 22 s (bands at 49 k-points) on 4 vCPUs, summing to 56 s.", "Together these used 29 vCPU-minutes."]}}